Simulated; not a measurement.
{"formula": "CaAs", "space_group": "P-62m", "property": "point defect", "of": {"defect": "P on As's site", "site": ["As", "2e", 0, 0, 0.2879]}, "method": {"name": "r²SCAN+rVV10 supercell at one k-point, searched from several starting structures in PBEsol, corrected for its size, and set against HSE06's band edges", "program": "VASP 6.6.1, with our DFT code for the band edges and the permittivity, and pydefect 0.10.1 for the correction", "known_error": "This sort of defect wasn't checked systematically, but donors' levels deeper than 0.1 eV were 0.4 eV from measured ones on average, and anion vacancies' 0.6 eV; formation energies were 0.5 eV off for Schottky and Frenkel pairs, nearly all in halides, and a like calculation of neutral oxygen vacancies was 0.8 eV off; those tests had no host whose gap r²SCAN closes."}, "notes": ["An electron that might trap itself beside it wasn't sought. Only the nearest neighbours are listed, so longer bonds may be left out."], "caution": "The crystal's structure or ground state is in some doubt; see the notes after the results.", "structure": {"cell": {"a": 7.831, "c": 5.884}, "sites": [["Ca", "3f", 0.3156, 0, 0], ["Ca", "3g", 0.6496, 0, 0.5], ["As", "2e", 0, 0, 0.2879], ["As", "4h", "1/3", "2/3", 0.2171]], "relaxed_in": "r²SCAN+rVV10", "starting_structure": "a measured one from the Crystallography Open Database"}, "values": {"host_band_gap_eV": 0.39, "stable_charges": [0], "transition_levels": [], "formation_energy_with_fermi_level_at_valence_band_top_eV": {"0": 0.11, "-1": 0.57, "-2": 1.0, "-3": 1.52, "-4": 2.1}, "formation_energy_with_fermi_level_in_mid_gap_eV": 0.11, "growth_for_these_energies": {"favours_the_defect": "most", "chemical_potentials_from_elements_at_0_K_eV": {"P": -0.62, "As": -0.63}, "in_equilibrium_with": ["solid CaP from the Materials Project"]}}, "ground_state": {"method": "r²SCAN+rVV10", "program": "our DFT code", "energy_above_hull_meV_per_atom": 0, "magnetic_order": "none"}, "notes_on_the_results": {"notes": ["Charges from +2 to −4 were calculated, in a supercell of 48 atoms whose images lie 9.8 Å apart. There, at one mean-value k-point, away from Γ, VASP relaxed 23 defect structures with PBEsol, and then, with r²SCAN+rVV10, the best at each charge that the defect held. A relaxation stops, often at its first step in the second functional, once it is predicted to gain under 4 meV more in the first or 8 meV in the second, and that gain is counted. One that runs out of steps may have up to 50 meV left. The size correction (after Kumagai and Oba) uses a static permittivity of 9.9 to 18.8 by axis. That permittivity may not be converged. Of two sites it is on the one that is lowest at a charge of 0, by 0.03 eV in PBEsol. Its other charges were started only there, and on another site its levels may differ.", "Aligned by the mean electrostatic potential, HSE06's valence-band top lies 0.15 eV below r²SCAN+rVV10's, and its conduction-band bottom 0.18 eV above r²SCAN+rVV10's, whose gap is 0.06 eV with the supercell's settings. Unless it is said below, a deep level stays put while those edges move, so its depth changes by that edge's shift.", "The defect is neutral at every Fermi level, with no level in the gap. No negative state was found to be stable in the gap (though the crossing (0/−1) lies only 0.06 eV inside the conduction band).", "At a charge of 0, it has 1 As at 2.34 Å and 6 Ca at 2.97 to 2.99 Å, where As had 1 As at 2.50 Å and 6 Ca at 3.01 Å.", "The remaining notes are on the crystal's structure and ground state.", "Learned potentials relaxed some other structures of this formula and put them higher, and DFT didn't calculate them, so one may still be lower.", "In r²SCAN+rVV10, a gap as narrow as this crystal's is often half the real one, or less."]}, "run_times": {"this_property": ["Our DFT code, r²SCAN single point, 2 runs (12 atoms): 14 s (36 k-points) and 25 s (441 k-points) on 4 vCPUs (AMD EPYC).", "Our DFT code, r²SCAN single point with band energies (12 atoms, 96 k-points, bands at 65 k-points): 18 s on 16 vCPUs (AMD EPYC).", "Our DFT code, r²SCAN single point with band energies, 2 runs (12 atoms, 96 k-points): 14 s (bands at 6 k-points) and 22 s (bands at 12 k-points) on 4 vCPUs (AMD EPYC).", "Our DFT code, HSE06 single point with band energies (12 atoms, 80 k-points, bands at 2 k-points): 1.9 min on 16 vCPUs (Intel Xeon).", "Our DFT code, r²SCAN single point with band energies (12 atoms, 80 k-points, bands at 4 k-points): 22 s on 4 vCPUs (Intel Xeon).", "Our DFT code, r²SCAN DFPT Γ-point phonons, permittivity and Born charges with their ground state (12 atoms, 96 k-points, 1,400-point k-mesh for the density and further k-points of its own for the field's response): 6.0 min on 16 vCPUs (Intel Xeon).", "pydefect, finite-size charge corrections, 23 runs: 2 to 3 s each on 4 vCPUs (AMD EPYC), summing to 50 s.", "Its runs, timed or not, include those on the perfect crystal, and any on an element, but not those behind its hull of competing phases."]}}